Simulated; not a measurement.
{"formula": "YMg2Zn", "space_group": "Cmcm", "property": "Bader charges", "method": {"name": "r²SCAN, with Bader's analysis of an all-electron density by linearised augmented plane waves (LAPW), on the structure that was relaxed by PAW", "program": "The DFT code, after a first analysis in the DFT code", "known_error": "LAPW is used since a first analysis by PAW showed a very flat density between the atoms. There a small change of the density can create, remove or multiply the electrons outside the atoms, and the DFT code warns that even a small error or strain can change an atom's charge by over 1 e. We give no figure for LAPW's own error, and these values are for one functional, one volume and one k-mesh, and for its default basis. A larger basis can still change or remove a faint maximum."}, "notes": ["A Bader charge is not an oxidation state: in a salt it's usually smaller, and in an alloy it also counts how the atoms share the space.", "Our own script averages the atoms' charges, and gives any maximum of the density on a bond between two like atoms of a non-metal or metalloid to those atoms.", "Electrons between the atoms, as in an electride, count as an atom's unless the density has a maximum there."], "structure": {"cell": {"a": 4.131, "b": 10.868, "c": 8.094}, "sites": [["Y", "4c", 0, 0.0576, 0.25], ["Mg", "8f", 0, 0.3551, 0.0545], ["Zn", "4c", 0, 0.7671, 0.25]], "relaxed_in": "r²SCAN", "starting_structure": "a calculated one from the Alexandria database"}, "values": {"mean_charges_e": {"Y": 1.4, "Mg": 0.85, "Zn": -3.09}, "mean_basin_volumes_Å3": {"Y": 20.4, "Mg": 13.7, "Zn": 43.0}}, "ground_state": {"method": "r²SCAN", "program": "dft", "energy_above_hull_meV_per_atom": 31, "magnetic_order": "none"}, "notes_on_the_results": {"notes": ["LAPW finds no maxima of the density that belong to no atom, but a small change of the density could create some.", "A run by PAW on the same build, with a cutoff of 700 eV, has no electrons outside the atoms, and the same charges within 0.02 e."]}, "run_times": {"this_property": ["r²SCAN single point with Bader charges (8 atoms, 540 k-points): 26 s on 4 vCPUs (AMD EPYC).", "r²SCAN all-electron LAPW single point with Bader charges (8 atoms, 540 k-points): 83 s on 4 vCPUs (Intel Xeon).", "r²SCAN single point with Bader charges (8 atoms, 540 k-points, 700 eV cutoff): 27 s on 4 vCPUs (Intel Xeon).", "Together these used 9.1 vCPU-minutes."]}}